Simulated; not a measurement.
{"formula": "MoNi", "space_group": "P2_1/m", "property": "Bader charges", "method": {"name": "r²SCAN, with Bader's analysis of the density", "program": "our DFT code", "known_error": "In our tests on over 100 crystals, our DFT code's and VASP's mean charges of an element differed by 0.01 e in the median, and by about 0.3 e at most, in perchlorates, where our DFT code's match a calculation with all the electrons."}, "notes": ["A Bader charge is not an oxidation state: in a salt it's usually smaller, and in an alloy it also counts how the atoms share the space.", "Our own script averages the atoms' charges, and gives any maximum of the density on a bond between two like atoms of a non-metal or metalloid to those atoms.", "Electrons between the atoms, as in an electride, count as an atom's unless the density has a maximum there."], "values": {"mean_charges_e": {"Mo": 0.42, "Ni": -0.42}, "mean_basin_volumes_Å3": {"Mo": 14.0, "Ni": 11.8}}, "structure": {"cell": {"a": 2.586, "b": 4.212, "c": 4.749, "beta": 95.05}, "sites": [["Mo", "2e", 0.0826, 0.25, 0.3337], ["Ni", "2e", 0.4979, 0.25, 0.857]], "relaxed_in": "r²SCAN", "starting_structure": "a calculated one, made by putting other elements into a structure from the Materials Project or the Crystallography Open Database and relaxing it with the learned potential PET-OMat"}, "ground_state": {"method": "r²SCAN", "program": "our DFT code", "energy_above_hull_meV_per_atom": 41, "magnetic_order": "none"}, "run_times": {"this_property": ["Our DFT code, r²SCAN single point with Bader charges (4 atoms, 4,180 k-points): 18 s on 16 vCPUs (AMD EPYC)."]}}